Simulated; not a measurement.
{"formula": "KH2C10O8S4", "space_group": "P-1", "property": "orbital make-up of the electronic states", "method": {"name": "r²SCAN, with Löwdin's projections of the states", "program": "our DFT code", "known_error": "In our tests on 61 crystals, our DFT code and VASP agreed within 0.05 eV on a centre and 1 point on a share nine times in ten, but another choice of orbitals often changes a share by 10 to 60% of itself, and typically moves a centre by 0.1 eV, or by 0.3 for an early metal's d and 0.7 for a metal's p."}, "notes": ["Our DFT code projects the states on free atoms' orbitals, made orthogonal by Löwdin's method, and our own script averages over energy, so counts and shares are approximate.", "A shell's centre is the mean energy of the middle 80% of its filled states, over all its element's atoms, and its marks are the means around their 10% and 90% points. Its count includes its share of the bonds, so a formally empty shell has one too.", "Energies are from the Fermi level, and states are counted down to −12 eV, or −17 for K 3p. A shell may have gaps between its marks, so its centre is a mean and needn't be a level. Weight in a distant band can pull a mark far out, and the centre too.", "Densities of states are of both spins, and are converged to about 5%, except beside narrow peaks and in dips. Those at the Fermi level are averaged over about 0.1 eV, so beside a steep edge they take in its tail.", "The empty d shell of K isn't projected on, though those of Ca, Sr and Ba are. So the other atoms' figures take in part of that weight, and can read up to about a fifth higher than they would beside one of those three.", "The rest of the states lies in shells that aren't named, such as most elements' outer s, or in no orbital, as between the atoms. Most metals' empty p shells aren't projected on, so their neighbours' counts and shares take in part of that weight."], "caution": "Some of these results are doubtful; see the notes after them.", "values": {"filled_shells": {"K 3p": {"electrons_per_atom": 6.0, "centre_eV": -12.41, "lower_mark_eV": -12.5, "upper_mark_eV": -12.2}, "H 1s": {"electrons_per_atom": 0.4, "centre_eV": -10.08, "lower_mark_eV": -11.0, "upper_mark_eV": -5.0}, "C 2p": {"electrons_per_atom": 2.1, "centre_eV": -6.53, "lower_mark_eV": -10.3, "upper_mark_eV": -2.7}, "O 2p": {"electrons_per_atom": 4.6, "centre_eV": -4.48, "lower_mark_eV": -8.8, "upper_mark_eV": -2.1}, "S 3p": {"electrons_per_atom": 3.5, "centre_eV": -5.03, "lower_mark_eV": -8.4, "upper_mark_eV": -2.2}}, "states_at_the_fermi_level_per_eV_per_atom": 0.1, "mean_states_per_eV_per_atom_in_ranges_from_the_fermi_level": {"−1.5 to 0 eV": 0.027, "−0.3 to 0 eV": 0.13, "0 to 0.3 eV": 0.13, "0 to 1.5 eV": 0.044}, "shares_at_the_fermi_level_percent": {"S 3p": 61, "C 2p": 34, "O 2p": 3, "the rest": 2}, "states_at_the_fermi_level_per_eV_per_atom_of_its_element": {"H 1s": 0.0, "C 2p": 0.085, "O 2p": 0.01, "S 3p": 0.38}}, "structure": {"cell": {"a": 5.259, "b": 5.864, "c": 11.328, "alpha": 88.75, "beta": 85.54, "gamma": 84.88}, "sites": [["K", "1a", 0, 0, 0], ["H", "2i", 0.2449, 0.448, 0.8619], ["C", "2i", 0.0918, 0.5084, 0.4527], ["C", "2i", 0.3327, 0.2232, 0.7294], ["C", "2i", 0.3843, 0.4358, 0.2648], ["C", "2i", 0.4573, 0.6298, 0.3112], ["C", "2i", 0.4835, 0.3078, 0.1541], ["O", "2i", 0.1895, 0.2835, 0.8235], ["O", "2i", 0.3062, 0.0571, 0.6693], ["O", "2i", 0.3136, 0.6302, 0.9022], ["O", "2i", 0.3602, 0.1502, 0.1274], ["S", "2i", 0.1348, 0.3104, 0.3408], ["S", "2i", 0.2899, 0.7284, 0.4403]], "relaxed_in": "r²SCAN", "starting_structure": "a calculated one from the Materials Cloud three-dimensional crystals database, as copied in the data set Massive Atomic Diversity"}, "ground_state": {"method": "r²SCAN", "program": "our DFT code", "energy_above_hull_meV_per_atom": 212, "magnetic_order": "none"}, "notes_on_the_results": {"notes": ["What a shell has below the lowest energy that is counted, as in the 2s bands of N, O and F, is left out, so its count can be short. That limit may run through a band here, so the marks and centres of H 1s and C 2p may depend on it.", "Within 1.5 eV of the Fermi level the density of states, per eV and atom and averaged over about 0.1 eV, is highest (0.19) at the upper end of that range. Unaveraged, it is under 0.002, as in a gap or a very light band, from about −1.73 to −0.28 eV.", "The remaining notes are on the crystal's structure and ground state.", "The ground state's Fermi level lies about 0.3 eV above a gap of about 1.5 eV, with 1 electron between them for every 25 atoms, and about 0.3 eV below a gap of about 1.1 eV, with 1 hole between them for every 25 atoms."]}, "run_times": {"this_property": ["Our DFT code, r²SCAN single point with density of states (25 atoms, 168 k-points, 858-point k-mesh for the density of states): 93 s on 16 vCPUs (AMD EPYC)."]}}